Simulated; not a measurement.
{"formula": "AgGaS2", "space_group": "I-42d", "property": "sound speeds, the Debye temperature, and rough estimates of the thermal conductivity", "method": {"name": "Christoffel's equation for sound, starting from the crystal as relaxed in optB86b-vdW", "program": "VASP 6.6.1", "run_in": "optB86b-vdW", "by_quantity": ["Debye temperature, longitudinal speed of sound, transverse speed of sound: optB86b-vdW, from the elastic constants"], "in_general": "The elastic constants, from strained cells in the ground state's own method, give the speeds and the Debye temperature. Cahill's model gives the conductivity of a glass, and Slack's formula a rough one for the crystal, with no scattering calculated and the anharmonicity guessed from Poisson's ratio. In our test on 51 measured crystals, with r²SCAN's elastic constants, Slack's was typically off by a factor of 2.6, either way. The ground state's own program gives the stresses. Our own scripts fit the elastic constants to them, and apply the published formulas."}, "structure": {"cell": {"a": 5.75, "c": 10.445}, "sites": [["Ag", "4a", 0, 0, 0], ["Ga", "4b", 0, 0, 0.5], ["S", "8d", 0.2848, 0.25, 0.125]], "relaxed_in": "optB86b-vdW", "starting_structure": "a measured one from the Crystallography Open Database"}, "values": {"longitudinal_sound_speed_of_a_polycrystal_in_km/s": 4.37, "shear_sound_speed_of_a_polycrystal_in_km/s": 1.93, "Debye_mean_of_the_sound_speeds_in_km/s": 2.15, "highest_sound_speed_in_any_direction_in_km/s": 4.73, "lowest_sound_speed_in_any_direction_in_km/s": 1.57, "acoustic_impedance_of_a_polycrystal_in_MRayl": 20.3, "Debye_temperature_from_the_elastic_constants_in_K": 230, "least_lattice_thermal_conductivity_at_300_K_by_Cahill's_model_in_W/(m_K)": 0.56, "lattice_thermal_conductivity_at_300_K_by_Slack's_formula_in_W/(m_K)": 0.9}, "notes_on_the_results": {"notes": ["Sound, from the elastic constants by VASP's optB86b-vdW: in a polycrystal 4.37 km/s lengthwise and 1.93 in shear, from a bulk modulus of 65.8 GPa, a shear modulus of 17.3 GPa and a density of 4.65 g/cm³. Its acoustic impedance is 20.3 MRayl.", "The three waves' speeds in km/s are 4.30, 2.60 and 1.97 along a; 4.02, 1.97 and 1.97 along c. Over all directions they range from 1.57 to 4.73.", "Debye temperature: 230 K, from a mean speed of 2.15 km/s, which is over the single crystal's directions and weights the slowest waves most.", "Cahill's model gives 0.56 W/(m K) at 300 K for the conductivity that its lattice would have as a glass, which is roughly the least that it could have.", "Slack's formula gives 0.87 W/(m K) at 300 K, for 8 atoms in the primitive cell and a Grüneisen parameter of 2.40, which is only guessed from Poisson's ratio, 0.38. No scattering of phonons was calculated."]}, "run_times": {"this_calculation": ["The learned potential PET-OMat, finite-difference Hessian to precondition DFT's relaxation, 5 runs (8 atoms): 7 to 14 s each on 4 vCPUs, summing to 44 s.", "VASP, optB86b-vdW relaxation in a fixed cell for the elastic constants, 5 runs (8 atoms, 288 k-points): from 83 s (2 steps) to 8.1 min (4 steps) on 16 vCPUs (AMD EPYC), summing to 22 min.", "VASP, optB86b-vdW single point for the elastic constants (8 atoms, 288 k-points): 94 s on 16 vCPUs (AMD EPYC).", "Together these used 6.4 vCPU-hours."]}}